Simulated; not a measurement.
{"property": "formation energy and charge levels of a defect in a 2D semiconductor or insulator", "host": "monolayer h-BN (honeycomb)", "formula": "BN", "defect": "Ru on a site of B", "symbol": "Ru_B", "series": ["Atoms on a site of B, in monolayer h-BN, with what is put in changing", "Monolayers with Ru on the site of a cation, with the host changing"], "method": "Plane-wave PAW DFT in our DFT code, on a free-standing monolayer that repeats only in its plane, with no symmetry and no vibrations. r²SCAN+rVV10 made 62 rough relaxations in a cell of 50 sites at one k-point, from different sites, remade bonds, random moves and net spins, and from the lowest neutral shapes among 120 relaxations in the learned potential PET-MAD and in another. r²SCAN+rVV10 relaxed the lowest few at each charge in the main cell of 162 sites at Γ, and HSE06, which has no dispersion here, relaxed the lowest few of those, and each charge's shape at the next. r²SCAN+rVV10 also tried HSE06's lowest. rev-vdW-DF2 relaxed only r²SCAN+rVV10's lowest, or failing that HSE06's. Each of these three functionals has its own lattice, which is held. Forces were brought under 0.025 eV/Å. The charges from −2 to +2 were tried. The screened hybrid is a single point on HSE06's structure. It is r²SCAN with a share of exact exchange that follows the sheet's calculated screening, from 18% at short range to 100% at long range. Spin–orbit coupling is only in the values that name it, which are single points with any moment along the normal. Each listed charge's lowest state in the main cell was tested by our DFT code's search for lower electronic states. A charged cell is corrected to a lone defect by our own form of the dielectric-slab correction (after Komsa and others, Phys. Rev. X 4, 031044), with r²SCAN+rVV10's static polarisabilities and the far atoms' potentials.", "lab_check_and_known_error": "This kind missed its lab check for levels, sites and ionisation energies, and passed it for the type of doping. The levels were measured by tunnelling in Mo and W dichalcogenides on substrates, while these sheets are free, and are themselves uncertain by 0.1 to 0.35 eV. With spin–orbit shifts added, HSE06's one-electron levels missed 21 measured depths by 0.30 eV on average (14% of the gap, against a mark of 10%), mostly by being shallower, and ordered 87% of clearly different pairs rightly. Its charge transition levels missed 12 by 0.29 eV (15%), the screened hybrid's by 0.27 (14%), and both ordered only 55% rightly. HSE06 had the measured type of doping in 24 of 26 cases, and the site, shape or spin in 10 of 14, some of them measured on thicker crystals, and two hosts' ionisation energies missed by 3% on average. Before doubtful measurements were set aside those were 25 of 29, 10 of 15 and, for three hosts, 6%. No formation energy was checked against a measurement. In r²SCAN+rVV10, and mostly in Mo and W dichalcogenides, a cell about twice as large moved formation energies and levels by 0.02 eV on average (under 1% of the mean energy or gap), though a shallow carrier's can move by 0.2. In that functional VASP repeated 49 formation energies to 0.02 eV on average (0.7% of their mean size), and 99 levels to under 0.01 eV (0.3% of the gap). In 59 cases from across this kind, a search with three times the starts found an HSE06 state that was over 0.1 eV lower (4% of a typical gap) at 10 of 195 charges, by up to 0.85 eV, though at none in a Mo or W dichalcogenide.", "definitions": "A defect counts as named while its guests stay near their sites and no other atom leaves its own by most of a bond. Other defects of the same atoms, such as swaps, weren't searched in full. Charge transition levels are thermodynamic, between the lowest shapes and spins found at each charge, and include the weakly screened energy of charging a sheet in vacuum. Of the band gaps, only the screened hybrid's and G₀W₀'s have that energy too, so a level just beyond another method's edge (a negative depth) can be inside a free sheet's gap. The screened hybrid's depths can be a few tenths of an eV too large, as its gap is mostly wider than G₀W₀'s and lacks spin–orbit coupling. A substrate or a dielectric would narrow the gap, and make donors and acceptors shallower. A carrier spreads over the cell if its mean weight on the outer half of the atoms is over 60% of that on all. A charge that is only such a carrier isn't counted, and a method that doesn't hold a charge has no value for its levels. A defect that is positive at mid-gap acts as a donor, and one that is negative as an acceptor, while a neutral one may still be a deep trap. There two charges are given where a level lies within 0.1 eV, and a neutral defect's spread carrier counts as given up. The screening length is 2π times the in-plane polarisability. One-electron levels are Kohn–Sham eigenvalues above that method's valence band, aligned by the far atoms with no charge correction. They're among the ten bands on either side of the last filled one, less those that spread over the cell. Without spin or spin–orbit coupling each holds two electrons. HSE06's solid reservoirs have r²SCAN+rVV10's cells, which are scaled to its own minimum unless they hold layers, chains or molecules. In a limit that is rich in one of the host's elements, the monolayer sets the other's, and no further compound is considered. A method in which the monolayer is unstable against its elements has no such limits. Heights count from the bent sheet, and nearest atoms are in Å from the defect's middle, with z along the normal. Moments are Hirshfeld's. A small v is a vacancy.", "notes": ["The bottom of this sheet's conduction band is a weakly bound state near the vacuum level, so depths from it are less sure.", "HSE06 suits metals poorly, so its formation energies that rest on metallic Ru are less sure, though the levels don't rest on that. In HSE06, r²SCAN+rVV10 and rev-vdW-DF2 that metal has a cohesion of about 5.3, 6.7 and 7.2 eV an atom.", "Ru_B(+1) bends or strains the whole cell, so its energy depends on the cell's size.", "Ru_B(-1) bends or strains the whole cell, so its energy depends on the cell's size.", "At the charge +2, HSE06 didn't hold a further hole at the defect.", "In r²SCAN+rVV10 the level to the charge -2 lies well inside the conduction band, and isn't listed."], "host_values": {"lattice_constants_Å": {"HSE06": [2.495], "r²SCAN+rVV10": [2.499], "rev-vdW-DF2": [2.509]}, "bonds_in_HSE06_Å": {"B–N": [1.44]}, "band_gap_eV": {"HSE06": 5.67, "screened hybrid": 7.72, "r²SCAN+rVV10": 5.21, "rev-vdW-DF2": 4.36, "r²SCAN+rVV10 with spin–orbit coupling": 5.21, "G₀W₀ from r²SCAN, on HSE06's structure": 7.34}, "valence_band_from_the_vacuum_eV": {"HSE06": -6.57, "screened hybrid": -7.85, "r²SCAN+rVV10": -6.04, "rev-vdW-DF2": -5.97, "r²SCAN+rVV10 with spin–orbit coupling": -6.04}, "static_screening_length_in_r²SCAN+rVV10_Å": 8.6, "formation_energy_eV_per_formula_unit": {"HSE06": -2.67, "r²SCAN+rVV10": -2.69, "rev-vdW-DF2": -2.55}}, "formation_energy_when_neutral_eV": {"caution": "Some of these results are doubtful; see the notes after them.", "from hcp Ru and α-B": {"HSE06": 7.29, "r²SCAN+rVV10": 7.87, "rev-vdW-DF2": 7.81}, "on the two limits": "They are lower bounds, since a guest's own compounds with the host's elements may form first, which can raise them by several eV.", "B-rich, with Ru from hcp Ru": {"HSE06": 7.29, "r²SCAN+rVV10": 7.87, "rev-vdW-DF2": 7.81}, "N-rich, with Ru from hcp Ru": {"HSE06": 4.62, "r²SCAN+rVV10": 5.18, "rev-vdW-DF2": 5.26}, "notes_on_the_results": {"caution": ["The defect bends or strains the whole cell, so its energies depend on the cell's size, and a substrate would change them."]}}, "charge_with_the_Fermi_level_at_mid_gap": {"HSE06": "0", "screened hybrid": "0", "r²SCAN+rVV10": "0", "rev-vdW-DF2": "0"}, "charges_stable_within_the_gap": {"HSE06": [1, 0, -1], "screened hybrid": [1, 0, -1]}, "charge_transition_levels": [{"transition": "(+1/0)", "from_the_vacuum_eV": {"HSE06": -6.1, "screened hybrid": -6.17, "r²SCAN+rVV10": -5.82, "rev-vdW-DF2": -5.92, "r²SCAN+rVV10 with spin–orbit coupling": -5.82}, "above_the_valence_band_eV": {"HSE06": 0.47, "screened hybrid": 1.68, "r²SCAN+rVV10": 0.22, "rev-vdW-DF2": 0.06, "r²SCAN+rVV10 with spin–orbit coupling": 0.22}, "below_the_conduction_band_eV": {"HSE06": 5.2, "screened hybrid": 6.04, "r²SCAN+rVV10": 4.98, "rev-vdW-DF2": 4.31, "r²SCAN+rVV10 with spin–orbit coupling": 4.98}}, {"transition": "(0/-1)", "from_the_vacuum_eV": {"HSE06": -2.58, "screened hybrid": -2.59, "r²SCAN+rVV10": -2.47, "rev-vdW-DF2": -2.79, "r²SCAN+rVV10 with spin–orbit coupling": -2.47}, "above_the_valence_band_eV": {"HSE06": 3.99, "screened hybrid": 5.26, "r²SCAN+rVV10": 3.57, "rev-vdW-DF2": 3.18, "r²SCAN+rVV10 with spin–orbit coupling": 3.57}, "below_the_conduction_band_eV": {"HSE06": 1.68, "screened hybrid": 2.46, "r²SCAN+rVV10": 1.63, "rev-vdW-DF2": 1.18, "r²SCAN+rVV10 with spin–orbit coupling": 1.64}}], "agreement_of_the_methods": "HSE06, r²SCAN+rVV10 and rev-vdW-DF2 agree on the sign of the formation energy from the elements, and span 0.58 eV, or 7% of the largest. HSE06, screened hybrid, r²SCAN+rVV10 and rev-vdW-DF2 agree on its charge at mid-gap. From the vacuum, the 4 functionals' (+1/0) levels span 0.35 eV, or 6% of HSE06's gap. From the vacuum, the 4 functionals' (0/-1) levels span 0.32 eV, or 6% of HSE06's gap.", "states": [{"charge": 1, "method": "HSE06", "net_spin_μB": 2, "structure": "One Ru lies 1.14 Å along the normal from a site of B, with 3 N at 1.85 Å. The sheet bends by 0.8 Å across the cell.", "largest_moments_μB": ["Ru 1.35", "N 0.16", "N 0.14", "N 0.09"], "Bader_charges_e": ["Ru +1.31"], "one_electron_levels_in_the_gap_eV": {"HSE06": ["2.70: up, empty, 55% on Ru, 37% on N, 8% on B", "2.77: up, empty, 56% on Ru, 36% on N, 8% on B", "3.72: up, empty, 66% on Ru, 23% on N, 12% on B", "5.53: up, empty, 76% on B, 24% on N", "1.21: down, empty, 56% on Ru, 32% on N, 12% on B", "1.46: down, empty, 67% on Ru, 27% on N, 6% on B", "3.10: down, empty, 57% on Ru, 35% on N, 8% on B", "3.28: down, empty, 57% on Ru, 34% on N, 9% on B", "4.26: down, empty, 57% on Ru, 27% on N, 16% on B", "5.54: down, empty, 76% on B, 24% on N"], "r²SCAN+rVV10 with spin–orbit coupling": ["0.43: empty", "0.76: empty", "1.92: empty", "1.99: empty", "2.24: empty", "2.47: empty", "3.14: empty", "3.75: empty", "4.81 (×2): empty", "4.97 (×2): empty", "5.01 (×2): empty", "5.15 (×2): empty"]}, "charge_correction_eV": 0.94, "nearest_atoms": ["Ru -0.02 -0.01 1.85", "N -1.36 -0.79 0.83", "N 1.41 -0.80 0.97", "N 0.01 1.62 0.96", "B -1.26 -2.21 0.57", "B 1.29 2.22 0.59", "B -2.54 0.01 0.58", "B 2.57 0.01 0.60", "B 1.30 -2.22 0.65", "B -1.27 2.24 0.66", "N 2.52 1.45 0.54", "N 0.02 -2.89 0.59", "N -2.49 1.46 0.60"]}, {"charge": 0, "method": "HSE06", "net_spin_μB": 1, "structure": "One Ru lies 1.22 Å along the normal from a site of B, with 3 N at 1.89 Å. The sheet bends by 1.0 Å across the cell.", "largest_moments_μB": ["Ru 0.85"], "Bader_charges_e": ["Ru +1.10"], "one_electron_levels_in_the_gap_eV": {"HSE06": ["0.50: up, filled, 48% on N, 44% on Ru, 8% on B", "0.76 (×2): up, filled, 51% on Ru, 38% on N, 11% on B", "4.45 (×2): up, empty, 58% on Ru, 32% on N, 10% on B", "4.66: up, empty, 64% on Ru, 22% on N, 14% on B", "1.04 (×2): down, filled, 54% on Ru, 34% on N, 11% on B", "3.28: down, empty, 77% on Ru, 17% on N, 6% on B", "4.71 (×2): down, empty, 59% on Ru, 31% on N, 10% on B", "5.11: down, empty, 52% on Ru, 28% on N, 20% on B"], "r²SCAN+rVV10 with spin–orbit coupling": ["0.62: filled", "1.06: filled", "1.16: filled", "1.35: filled", "1.44: filled", "2.36: empty", "3.53: empty", "3.59: empty", "3.76: empty", "3.82: empty", "4.04: empty", "4.54: empty"]}, "nearest_atoms": ["Ru 0.00 0.00 2.03", "N 0.00 1.62 1.04", "N 1.40 -0.81 1.05", "N -1.40 -0.81 1.05", "B 2.54 -0.01 0.70", "B 1.26 2.21 0.70", "B -1.26 2.21 0.71", "B 1.28 -2.20 0.71", "B -2.54 -0.01 0.71", "B -1.28 -2.20 0.71", "N 2.50 1.44 0.67", "N -2.50 1.44 0.67", "N 0.00 -2.89 0.68"]}, {"charge": -1, "method": "HSE06", "net_spin_μB": 0, "structure": "One Ru lies 1.28 Å along the normal from a site of B, with 3 N at 1.93 Å. The sheet bends by 1.0 Å across the cell.", "Bader_charges_e": ["Ru +0.75"], "one_electron_levels_in_the_gap_eV": {"HSE06": ["0.04: filled, 79% on N, 11% on B, 10% on Ru", "0.36 (×2): filled, 80% on N, 12% on B, 8% on Ru", "2.99 (×2): filled, 72% on Ru, 18% on N, 10% on B", "3.31: filled, 75% on Ru, 18% on N, 7% on B"], "r²SCAN+rVV10 with spin–orbit coupling": ["0.07 (×2): filled", "0.36 (×4): filled", "3.20 (×2): filled", "3.27 (×2): filled", "3.44 (×2): filled"]}, "charge_correction_eV": 0.92, "nearest_atoms": ["Ru 0.00 0.00 2.17", "N 0.00 1.64 1.15", "N 1.42 -0.82 1.15", "N -1.42 -0.82 1.16", "B -1.24 2.20 0.77", "B 1.29 -2.18 0.77", "B 2.53 -0.03 0.77", "B 1.24 2.20 0.77", "B -2.53 -0.03 0.77", "B -1.29 -2.18 0.77", "N 2.50 1.44 0.72", "N 0.00 -2.89 0.72", "N -2.50 1.44 0.72"]}], "run_times": ["r²SCAN+rVV10 single point in our DFT code (50 atoms): 9 s on 4 vCPUs (AMD EPYC).", "r²SCAN+rVV10 rough relaxations of the search, up to eight in turn, in our DFT code, 17 runs (50 atoms): 22 to 6,503 s each on 4 vCPUs (AMD EPYC 9755).", "relaxations with a learned potential, and not DFT (50 atoms): 3 s on one shared H100.", "relaxations with the learned potential PET-MAD, and not DFT (50 atoms): 81 s on 16 vCPUs (Intel Xeon).", "r²SCAN+rVV10 single point in our DFT code, 5 runs (162 atoms): 28 to 171 s each on 16 vCPUs (AMD EPYC, AMD EPYC 9755).", "r²SCAN+rVV10 relaxation in our DFT code, 8 runs (162 atoms): 115 to 7,643 s each on 16 vCPUs (AMD EPYC 9755, Intel Xeon 6975P-C).", "HSE06 single point in our DFT code (162 atoms): 16 s on one H200.", "HSE06 relaxation in our DFT code, 4 runs (162 atoms): 17 to 60 s each on one H100.", "HSE06 search for a lower electronic state in our DFT code, 3 runs (162 atoms): 38 to 56 s each on one H100.", "r²SCAN+rVV10 search for a lower electronic state in our DFT code, 3 runs (162 atoms): 245 to 547 s each on 16 vCPUs (AMD EPYC 9755, Intel Xeon 6975P-C).", "screened hybrid single point in our DFT code (162 atoms): 33 s on one H200.", "screened hybrid single point with a search for a lower electronic state in our DFT code, 3 runs (162 atoms): 57 to 149 s each on one H100.", "rev-vdW-DF2 single point in our DFT code (162 atoms): 27 s on 16 vCPUs (AMD EPYC).", "rev-vdW-DF2 relaxation with a search for a lower electronic state in our DFT code, 3 runs (162 atoms): 213 to 407 s each on 16 vCPUs (AMD EPYC 9755, Intel Xeon 6975P-C).", "r²SCAN+rVV10 spin–orbit single point in our DFT code (162 atoms): 14 s on one H200.", "r²SCAN+rVV10 spin–orbit single point with a search for a lower electronic state in our DFT code, 3 runs (162 atoms): 16 to 43 s each on one H100."]}